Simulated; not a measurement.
{"formula": "CrBr3", "space_group": "R-3", "property": "the phonon spectrum, its stability, and the vibrational entropy and zero-point energy", "method": {"name": "harmonic phonons, starting from the crystal as relaxed in r²SCAN+U+rVV10 (U = 1 eV on Cr)", "program": "dft", "settings": {"functional": "r2SCAN+U"}, "run_in": "r²SCAN+U+rVV10", "as_run": ["The LO–TO splitting is from Born charges and ε∞ found by perturbation theory with PBEsol+U, on the crystal as relaxed in that, with a U of 2.8 eV on Cr."], "by_quantity": ["standard entropy: r²SCAN+U+rVV10, harmonic, at 298 K", "heat capacity: r²SCAN+U+rVV10, harmonic, at constant volume, at 298 K", "highest phonon at Γ without LO–TO splitting: r²SCAN+U+rVV10, harmonic"], "in_general": "Force constants come from frozen waves, after relaxing the crystal again if the functional is another, and the LO–TO splitting from Born charges. Anharmonicity is left out, so a structure that heat keeps stable can have imaginary modes. Soft modes depend strongly on the cell, and therefore on the functional. Nine in ten simple crystals' entropies lie within 6% of measured ones (76 tests; CRC Handbook; Robie and Hemingway, 1995). The DFT code gives the forces and Born charges. Our own scripts find the force constants and frequencies at the calculated wavevectors. phonopy interpolates between them, and the scripts sum over its modes.", "caveats": ["It is sometimes given in P3, a subgroup of this structure's R-3."]}, "notes": ["Dispersion: every mode's frequency in cm⁻¹ along three lines from Γ, in the reciprocal axes of the conventional cell, up to the wave that doubles the primitive cell. A point with * is interpolated. At ζ = 0 the modes have the field of a long wave along that line."], "values": {"has_no_imaginary_phonon_by_r²SCAN+U": true, "lowest_optical_phonon_at_Γ_(negative_if_imaginary)_by_r²SCAN+U_in_cm⁻¹": 74, "highest_phonon_at_Γ_without_the_LO_shift_by_r²SCAN+U_in_cm⁻¹": 306, "lowest_phonon_among_the_waves_that_double_the_cell_(negative_if_imaginary)_by_r²SCAN+U_in_cm⁻¹": 21, "most_imaginary_phonon_(negative_or_0_if_there_is_none)_by_r²SCAN+U_in_cm⁻¹": 0, "top_of_the_phonon_spectrum_by_r²SCAN+U_in_cm⁻¹": 315, "mean_phonon_frequency_by_r²SCAN+U_in_cm⁻¹": 153, "ratio_of_the_lowest_phonon_gap's_upper_edge_to_its_lower_(1_if_there_is_no_gap)_by_r²SCAN+U": 1.06, "zero-point_energy_by_r²SCAN+U_in_meV_per_atom": 28.5, "vibrational_entropy_at_298_K_by_r²SCAN+U_in_J/(K·mol_of_atoms)": 37.0, "harmonic_heat_capacity_at_298_K_by_r²SCAN+U_in_J/(K·mol_of_atoms)": 23.6}, "structure": {"cell": {"a": 6.34, "c": 18.343}, "sites": [["Cr", "6c", 0, 0, 0.1664], ["Br", "18f", -0.0184, 0.3159, 0.0883]], "relaxed_in": "r²SCAN+U+rVV10 (U = 1 eV on Cr)", "starting_structure": "a measured one from the Crystallography Open Database"}, "notes_on_the_results": {"notes": ["Harmonic phonons with r²SCAN+U+rVV10, by frozen waves at 4 distinct wavevectors, interpolated by phonopy from a superlattice that is at least 12 Å across. The LO–TO splitting is from Born charges and ε∞ found by perturbation theory with PBEsol+U, on the crystal as relaxed in that, with a U of 2.8 eV on Cr.", "Stability: no mode is imaginary at the wavevectors that were calculated, and the interpolation finds none between them, though it can miss a weak instability to a uniform strain.", "At Γ the optical modes are at 74 (×2), 85, 106, 113 (×2), 120, 142 (×2), 149 (×2), 157 (×2), 180, 180, 239, 256 (×2), 277 (×2) and 306 cm⁻¹. That is without the field of a longitudinal wave, with which the highest is 311 cm⁻¹. The whole spectrum's top is 315 cm⁻¹.", "On the zone's boundary, where a wave doubles the cell, the lowest mode at each point is 21 cm⁻¹ at q = (0, 0, 3/2), 41 cm⁻¹ at q = (1/2, 0, 1/2) and 42 cm⁻¹ at q = (0, 1/2, 1). The softest has 81% of its kinetic energy on Br and 19% on Cr, and moves the atoms mostly perpendicular to c. Here q is in the reciprocal axes of the conventional cell.", "Branches, with each element's share of their kinetic energy: 16 from 0 to 166 cm⁻¹ (92% Br); 2 from 176 to 181 cm⁻¹ (100% Br); 1 from 239 to 248 cm⁻¹ (77% Cr, 23% Br); 5 from 255 to 315 cm⁻¹ (81% Cr, 19% Br). The widest gap between them spans 58 cm⁻¹. The lowest gap runs from 166 to 176 cm⁻¹, and the frequency of its upper edge is 1.06 times that of its lower edge.", "The mean frequency is 153 cm⁻¹. By element it is 236 for Cr and 126 for Br. At 298 K the root-mean-square displacement along one axis, averaged over all directions, is 0.107 Å for Cr and 0.123 Å for Br. The displacements are rough, since they rest on long waves that slide layers, chains or molecules past one another.", "The zero-point energy is 28.5 meV per atom, and the vibrational free energy, with it, is −33 meV per atom at 298 K, −178 at 600 K and −430 at 1000 K. At 298 K the entropy is 37.0 and the heat capacity at constant volume 23.6 J/(K·mol of atoms), which is 95% of 3R. These leave out anharmonicity, thermal expansion and the spins' part.", "Along (ζ, 0, 0), ζ = 0: 0 (×3), 74 (×2), 85, 106, 113 (×2), 120, 142 (×2), 149 (×2), 157, 158, 180, 180, 239, 256, 277 (×2), 282, 306; ζ = 3/8*: 34, 40, 68, 73, 82, 87, 93, 94, 113, 115, 123, 142, 149, 152, 160, 161, 178, 181, 242, 256, 269, 284, 292, 295; ζ = 3/4*: 36, 39, 57, 75, 77, 82, 94, 99, 115, 123, 129, 140, 149, 152, 159, 159, 177, 181, 240, 255, 265, 282, 285, 303; ζ = 9/8*: 24, 33, 39, 75, 75, 82, 103, 104, 112, 122, 137, 140, 149, 151, 158, 159, 177, 181, 239, 256, 259, 278, 279, 311; ζ = 3/2: 42, 55, 56, 77, 89, 92, 92, 100, 105, 109, 120, 140, 149, 153, 160, 162, 177, 180, 242, 257, 266, 285, 291, 296.", "Along (ζ, ζ, 0), ζ = 0: as above; ζ = 1/6*: 25, 38, 59, 74, 76, 86, 94, 97, 116, 119, 133, 136, 147, 153, 158, 162, 179, 181, 241, 257, 268, 283, 291, 298; ζ = 1/4*: 41, 53, 69, 71, 75, 91, 93, 98, 99, 121, 130, 133, 145, 156, 158, 165, 178, 180, 245, 258, 263, 286, 289, 298; ζ = 1/3*: 53, 54, 70, 76, 77, 80, 92, 93, 104, 125, 128, 128, 144, 157, 158, 166, 177, 179, 248, 257, 259, 286, 289, 299; ζ = 1/2: 42, 55, 56, 77, 89, 92, 92, 100, 105, 109, 120, 140, 149, 153, 160, 162, 177, 180, 242, 257, 266, 285, 291, 296.", "Along (0, 0, ζ), ζ = 0: 0 (×3), 74 (×2), 85, 106, 113 (×2), 120, 142 (×2), 149 (×2), 157 (×2), 180, 180, 239, 256 (×2), 277 (×2), 311; ζ = 3/8*: 8 (×2), 16, 74 (×2), 84, 106, 112 (×2), 119, 141 (×2), 149 (×2), 157 (×2), 180, 180, 239, 256 (×2), 277 (×2), 312; ζ = 3/4*: 15 (×2), 31, 74 (×2), 83, 106, 111 (×2), 119, 141 (×2), 149 (×2), 158 (×2), 179, 180, 239, 256 (×2), 277 (×2), 313; ζ = 9/8*: 19 (×2), 41, 74 (×2), 82, 106, 110 (×2), 118, 140 (×2), 150 (×2), 158 (×2), 177, 180, 239, 256 (×2), 277 (×2), 314; ζ = 3/2: 21 (×2), 45, 75 (×2), 81, 106, 109 (×2), 118, 140 (×2), 150 (×2), 158 (×2), 177, 180, 239, 255 (×2), 276 (×2), 315."]}, "run_times": {"this_calculation": ["r²SCAN+U+rVV10 single point (8 atoms, 128 k-points, spin-polarised): 14 s on 4 vCPUs (AMD EPYC).", "r²SCAN+U+rVV10 single point, 39 runs (spin-polarised): from 9 s (8 atoms, 128 k-points) to 1.9 min (16 atoms, 64 k-points) on 16 vCPUs, summing to 14 min.", "PBEsol+U single point (8 atoms, 50 k-points, spin-polarised): 6 s on 4 vCPUs (AMD EPYC).", "PBEsol+U relaxation (8 atoms, 50 k-points, spin-polarised, 7 steps): 10 s on 4 vCPUs (AMD EPYC).", "PBEsol+U relaxation (8 atoms, 196 k-points, spin-polarised, 2 steps): 5 s on 16 vCPUs (AMD EPYC).", "PBEsol+U single point with band energies (8 atoms, 196 k-points, bands at 66 k-points, spin-polarised): 22 s on 16 vCPUs (Intel Xeon).", "PBEsol+U single point with band energies, 2 runs (8 atoms, 196 k-points, spin-polarised): 14 s (bands at 45 k-points) and 17 s (bands at 43 k-points) on 4 vCPUs (AMD EPYC).", "PBEsol+U DFPT permittivity and Born charges with their ground state (8 atoms, 81 k-points, 200-point k-mesh for the field's response in a reduced basis, 600-point k-mesh for the sum of the electric susceptibility, spin-polarised): 88 s on 16 vCPUs (AMD EPYC).", "phonopy, phonon spectrum and thermal properties from given force constants (8 atoms): 4 s on 4 vCPUs (Intel Xeon).", "phonopy, phonon dispersion from given force constants (8 atoms): 1 s on 4 vCPUs (Intel Xeon).", "Together these used 4.3 vCPU-hours."]}}